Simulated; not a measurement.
{"formula": "La2Pd5P2", "space_group": "P4/mmm", "property": "relaxed structure and formation energy", "method": {"name": "r²SCAN", "program": "dft", "known_error": "On compounds other than oxides and halides in our tests, it missed measured formation enthalpies by 0.06 eV per atom and volumes by 1.6% on average. Its competing phases and elements may have used any of our builds. Put on one zero, their energies agreed within 0.13 meV per atom in nine of ten, but about one magnetic run in fifty ended in another state."}, "notes": ["A learned potential took the relaxation's first steps, and DFT finished it. No distortion of lower symmetry was looked for, except any that an order of spins or orbitals brings, so the crystal may be unstable against one.", "The hull is built from a list of measured and predicted phases of these elements, in the same method. Most of those were relaxed by a learned potential and then loosely by DFT, which in a few left the potential's cell as it was.", "In our tests the cohesive energies of 22 transition metals missed by 0.4 eV per atom on average, and a compound carries its elements' errors in proportion.", "The states at the Fermi level are averaged over about 0.1 eV.", "A label such as La1 counts that element's sites, in the structure's order.", "The formation energy is relative to double hcp La, fcc Pd (ferromagnetic in r²SCAN, unlike the real metal; the moments lower that metal by about 10 meV per Pd atom) and black P (measured enthalpies usually start from red P or else from white P, which lies higher).", "Our list of phases has no other structure of this formula, so none was compared."], "values": {"formation_energy_eV_per_atom": -0.965, "energy_above_hull_meV_per_atom": 97, "cohesive_energy_eV_per_atom": 4.87, "band_gap_eV": 0.0, "states_at_fermi_level_per_eV_per_atom": 0.23, "unenhanced_sommerfeld_coefficient_mJ_per_K2_per_mol_of_atoms": 0.53, "density_g_per_cm3": 8.86, "volume_Å3_per_atom": 18.16, "magnetic_order": "none", "dimensions_of_bonding": 3, "is_polar": false, "nearest_neighbours_Å": {"P–P": 2.38, "Pd–P": 2.44, "La–Pd": 3.0}, "neighbours": {"La1": "12 Pd (4 at 3.00 and 8 at 3.01 Å) [cuboctahedron]", "La2": "8 Pd at 3.20 Å and 8 P at 3.23 Å", "Pd1": "4 La at 3.00 Å and 8 Pd at 3.01 Å", "Pd2": "2 P at 2.44 Å (121° apart), 6 Pd (4 at 3.00 and 2 at 3.01 Å) and 4 La (2 at 3.01 and 2 at 3.20 Å)", "P": "1 P at 2.38 Å, 4 Pd at 2.44 Å and 4 La at 3.23 Å"}, "lowest_mixture_of_other_formulas": [{"formula": "LaPd3P", "space_group": "Aea2", "share_of_atoms": 0.833, "formation_energy_eV_per_atom": -0.986, "structure_is_by_analogy": true}, {"formula": "LaPdP", "space_group": "P6_3/mmc", "share_of_atoms": 0.167, "formation_energy_eV_per_atom": -1.442, "structure_is_from": "the Materials Project"}], "energy_above_that_mixture_meV_per_atom": 97}, "structure": {"cell": {"a": 4.245, "c": 9.071}, "sites": [["La", "1a", 0, 0, 0], ["La", "1b", 0, 0, 0.5], ["Pd", "1c", 0.5, 0.5, 0], ["Pd", "4i", 0, 0.5, 0.236], ["P", "2h", 0.5, 0.5, 0.3687]], "relaxed_in": "r²SCAN", "before_relaxation": {"source": "a calculated one from the Alexandria database", "space_group": "P4/mmm", "cell": {"a": 4.264, "c": 9.115}, "sites": [["La", "1a", 0, 0, 0], ["La", "1b", 0, 0, 0.5], ["Pd", "1c", 0.5, 0.5, 0], ["Pd", "4i", 0, 0.5, 0.2366], ["P", "2h", 0.5, 0.5, 0.3697]]}}, "notes_on_the_results": {"notes": ["Through its 8 P, La2 shares faces with 4 La, and edges with 4 La. That count leaves out Pd.", "No lower state came from starting with parallel spins.", "It has no gap, as the valence and conduction bands overlap, by at least 0.59 eV."]}, "run_times": {"relaxation_and_ground_state": ["The learned potential PET-MAD, first guess at the structure, which DFT may not use (9 atoms): 9 s on 4 vCPUs (Intel Xeon).", "r²SCAN single point, 5 runs (9 atoms): from 9 s (64 k-points, spin-polarised) to 18 s (512 k-points) on 4 vCPUs (AMD EPYC), summing to 61 s.", "r²SCAN relaxation (9 atoms, 256 k-points, 4 steps): 20 s on 4 vCPUs (AMD EPYC).", "r²SCAN relaxation (9 atoms, 512 k-points, 5 steps): 12 s on 16 vCPUs (AMD EPYC).", "r²SCAN single point with band energies, 2 runs (9 atoms, 294 k-points): 9 s (bands at 144 k-points) and 13 s (bands at 425 k-points) on 16 vCPUs (AMD EPYC).", "r²SCAN single point with band energies, 2 runs (9 atoms, 294 k-points): 13 s (bands at 10 k-points) and 14 s (bands at 23 k-points) on 4 vCPUs (AMD EPYC).", "Together these used 17 vCPU-minutes."]}}